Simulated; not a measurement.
{"formula": "Li4AlAsO6", "space_group": "C2", "property": "spin–orbit splittings at the band edges", "method": {"name": "r²SCAN with spin–orbit coupling", "program": "dft", "known_error": "In our tests on 11 semiconductors with no atom heavier than tellurium, r²SCAN's split-off energies were typically 5% under the measured ones (in Carrier and Wei, arXiv:cond-mat/0403409), while its gaps are usually too narrow, and its spin splittings have had only one test against measurement (Sakano et al., arXiv:1205.3005)."}, "notes": ["The bands, and so the gap, were made self-consistent with spin–orbit coupling, with no atom moved.", "Coordinates of k are in the reciprocal axes of the conventional cell.", "The remaining notes are on the crystal's structure and ground state.", "The gap in r²SCAN is typically 20 to 30% too narrow, by our tests."], "structure": {"cell": {"a": 4.892, "b": 8.455, "c": 5.007, "beta": 109.35}, "sites": [["Li", "2a", 0, 0, 0], ["Li", "2a", 0, 0.3208, 0], ["Li", "2a", 0, 0.6534, 0], ["Li", "2b", 0, 0.1592, 0.5], ["Al", "2b", 0, 0.8263, 0.5], ["As", "2b", 0, 0.4917, 0.5], ["O", "4c", 0.212, 0.6546, 0.7218], ["O", "4c", 0.2374, 0.481, 0.2822], ["O", "4c", 0.248, 0.3428, 0.7207]], "relaxed_in": "r²SCAN", "starting_structure": "a calculated one from the Open Quantum Materials Database"}, "values": {"r²SCAN_gap_without_the_coupling_eV": 4.97, "r²SCAN_gap_with_the_coupling_eV": 4.97, "valence_top_at": "zone-boundary point k = (0, 1, 0)", "conduction_bottom_at": "Γ", "valence_spin_splitting_meV": 0, "valence_spin_splitting_coefficient_α_eV_Å": "under 0.05", "conduction_spin_splitting_meV": 0, "conduction_spin_splitting_coefficient_α_eV_Å": "under 0.05"}, "ground_state": {"method": "r²SCAN", "program": "dft", "energy_above_hull_meV_per_atom": 60, "magnetic_order": "none"}, "notes_on_the_results": {"notes": ["Without the coupling, neither edge is a threefold level that lies clear of the other bands, so no split-off energy is given.", "Spins at the valence edge: the band's two branches lie within 1 meV of each other. Near the zone-boundary point k = (0, 1, 0) they have no splitting that is linear in k, or one with a coefficient under 0.05 eV Å.", "Spins at the conduction edge: the band's two branches lie within 1 meV of each other. Near Γ they have no splitting that is linear in k, or one with a coefficient under 0.05 eV Å."]}, "run_times": {"this_property": ["r²SCAN+SOC single point with band energies (12 atoms, 100 k-points, with a search for the band edges over many further k-points): 11 s on 16 vCPUs (AMD EPYC)."]}}